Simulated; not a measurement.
{"formula": "K2HgSn", "space_group": "Cmcm", "property": "band gap", "method": {"name": "HSE06, without phonons or spin–orbit coupling, but for the values that name the coupling", "program": "dft", "known_error": "In our tests on 27 semiconductors to which it gave under 1 eV, HSE06 missed the measured gap by 0.2 eV on average."}, "notes": ["The change that spin–orbit coupling makes to the gap is from HSE06 made self-consistent with it.", "Coordinates of k are in the reciprocal axes of the conventional cell."], "structure": {"cell": {"a": 10.872, "b": 8.327, "c": 6.649}, "sites": [["K", "8g", 0.1717, 0.3472, 0.25], ["Hg", "4a", 0, 0, 0], ["Sn", "4c", 0, 0.7328, 0.25]], "relaxed_in": "r²SCAN", "starting_structure": "a calculated one from the Alexandria database"}, "values": {"band_gap_eV": 0.26, "gap_type": "indirect", "valence_top_at": "zone-boundary point k = (1, 0, 0)", "conduction_bottom_at": "Γ", "least_direct_gap_eV": 0.54, "least_direct_gap_at": "zone-boundary point k = (1, 0, 0)", "band_gap_with_spin_orbit_eV": 0.26, "least_direct_gap_with_spin_orbit_eV": 0.53}, "ground_state": {"method": "r²SCAN", "program": "dft", "energy_above_hull_meV_per_atom": 0, "band_gap_eV": 0.14, "band_gap_with_spin_orbit_eV": 0.13, "magnetic_order": "none"}, "notes_on_the_results": {"notes": ["The coupling changes the ground state's gap by at most a third, and on average narrows its direct gaps by under a third of the least one, so the bands are taken not to be inverted by it."]}, "run_times": {"this_property": ["HSE06 single point with band energies, 6 runs (8 atoms): from 12 s (3×3×3 k-mesh, bands at 6 k-points) to 24 s (60 k-points, bands at 5 k-points) on 16 vCPUs (AMD EPYC), summing to 1.8 min.", "HSE06+SOC single point with band energies, 2 runs (8 atoms, 36 k-points): 45 s (bands at 1 k-point) and 67 s (bands at 5 k-points) on 32 vCPUs (AMD EPYC).", "Together these used 88 vCPU-minutes."]}}